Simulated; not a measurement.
{"formula": "Ba2LuUO6", "space_group": "Fm-3m", "property": "relaxed structure and formation energy", "method": {"name": "r²SCAN+U (U = 1 eV on uranium)", "program": "dft", "known_error": "On oxides and halides of Ce and uranium in our tests, it missed measured formation enthalpies by 0.04 eV per atom on average."}, "notes": ["A learned potential took the relaxation's first steps, and DFT finished it. No distortion of lower symmetry was looked for, except any that an order of spins or orbitals brings, so the crystal may be unstable against one.", "The values with spin–orbit coupling rest on a further run, with no atom moved and the spins started along c. All the others leave it out.", "The hull is built from a list of measured and predicted phases of these elements, in the same method. Most of those were relaxed by a learned potential and then loosely by DFT, which in a few left the potential's cell as it was.", "The energies of the metals with a U, and of O₂, F₂ and Cl₂, each have a shift that is fitted to measured formation enthalpies.", "The relaxed crystal is itself among the listed phases, one from the Materials Project.", "The moments on uranium are the spins alone, without the orbital moment, which opposes the spin and is usually as large or larger. The real moments on uranium, and their order, may be quite different, or they may vanish.", "Uranium has no stable isotope, so this crystal is radioactive.", "Its gap is called direct or indirect in the zone of the magnetic cell, which is twice as large as the crystal's primitive cell and folds its bands.", "The formation energy isn't corrected for spin–orbit coupling.", "In our tests on UO₂, CeO₂ and CeF₃, the gap in r²SCAN+U was about 1 to 3 eV too narrow (against the measured gaps in Chen and Kaltsoyannis, J. Phys. Chem. C 126, 11426, 2022; Lukens et al., Chemical Science, 2023; and Itoh et al., Journal of Luminescence, 2009).", "With spin–orbit coupling a gap in r²SCAN+U is usually too narrow, so it needn't be nearer the real one than the gap without.", "r²SCAN+U can choose the wrong magnetic order, or give one to a crystal that really has none."], "caution": "Some of these results are doubtful; see the notes after them.", "values": {"formation_energy_eV_per_atom": -3.595, "energy_above_hull_meV_per_atom": 16, "band_gap_eV": 2.89, "gap_is_direct": true, "least_direct_gap_eV": 2.89, "density_g_per_cm3": 7.98, "volume_Å3_per_atom": 16.3, "magnetic_order": "antiferromagnetic", "kind_of_order_is_decided_in_this_method": true, "net_moment_μB_per_formula_unit": 0.0, "band_gap_with_spin_orbit_eV": 2.63, "dimensions_of_bonding": 3, "is_polar": false, "nearest_neighbours_Å": {"U–O": 2.15, "Lu–O": 2.19, "Ba–O": 3.07}, "neighbours": {"Ba": "12 O at 3.07 Å [BaO₁₂ cuboctahedron]", "Lu": "6 O at 2.19 Å [LuO₆ octahedron]", "U": "6 O at 2.15 Å [UO₆ octahedron]", "O": "1 U at 2.15 Å, 1 Lu at 2.19 Å and 4 Ba at 3.07 Å"}, "shortest_distances_of_other_pairs_Å": {"Ba–Lu": 3.75, "Ba–U": 3.75}, "lowest_mixture_of_other_formulas": [{"formula": "Ba2U2O7", "space_group": "Imma", "share_of_atoms": 0.367, "formation_energy_eV_per_atom": -3.538, "structure_is_from": "the Materials Project"}, {"formula": "Ba3Lu4O9", "space_group": "R3", "share_of_atoms": 0.267, "formation_energy_eV_per_atom": -3.57, "structure_is_from": "the Materials Project"}, {"formula": "Ba3Lu2UO9", "space_group": "P-3m1", "share_of_atoms": 0.25, "formation_energy_eV_per_atom": -3.537, "structure_is_by_analogy": true}, {"formula": "Ba2UO4", "space_group": "Pbam", "share_of_atoms": 0.117, "formation_energy_eV_per_atom": -3.29, "structure_is_from": "Alexandria"}], "energy_above_that_mixture_meV_per_atom": -78}, "structure": {"cell": {"a": 8.672}, "sites": [["Ba", "8c", 0.25, 0.25, 0.25], ["Lu", "4a", 0, 0, 0], ["U", "4b", 0.5, 0.5, 0.5], ["O", "24e", 0.2526, 0, 0]], "relaxed_in": "r²SCAN+U (U = 1 eV on uranium)", "before_relaxation": {"source": "a calculated one from the Materials Project", "space_group": "Fm-3m", "cell": {"a": 8.648}, "sites": [["Ba", "8c", 0.25, 0.25, 0.25], ["Lu", "4a", 0, 0, 0], ["U", "4b", 0.5, 0.5, 0.5], ["O", "24e", 0.2521, 0, 0]]}}, "notes_on_the_results": {"notes": ["The lowest orders that were compared lie within 1 meV per magnetic atom of each other, so in this method the crystal would order only below about 10 K, if at all, unless other pairs of spins couple more strongly.", "Through its 12 O, Ba shares faces with 6 Ba, 4 Lu and 4 U, and corners with 12 Ba. Through its 6 O, Lu shares faces with 8 Ba, and corners with 6 U. Through its 6 O, U shares faces with 8 Ba, and corners with 6 Lu.", "The formation energy is relative to bcc Ba, hcp Lu (ferromagnetic in r²SCAN, unlike the real metal; the moments lower that metal by about 25 meV per Lu atom), uranium's fitted energy and O₂'s fitted energy.", "The crystal lies 16 meV per atom above another structure of this formula, one from our own calculations in space group P2_1/c. That structure has a formation energy of −3.610 eV per atom and 16.1 Å³ per atom, and is listed with 20 atoms in its primitive cell. On its own mesh of k-points, that structure's gap is 2.8 eV in r²SCAN+U (a full calculation may find another magnetic order, and a gap that differs by about 1 eV).", "Occupations of the f shells' natural orbitals, out of 1 for each spin, with U = 1 eV on uranium: U, majority 1.00, 0.23 × 3, 0.08 × 3 and minority 0.18 × 3, 0.08 × 3, 0.00. These 5f orbitals are found without spin–orbit coupling, which would mix them, so the real states are combinations of them.", "The electrons with a U may settle in several states, and this is the lowest that a search found in this cell."]}, "run_times": {"relaxation_and_ground_state": ["r²SCAN+U single point, 9 runs: from 7 s (10 atoms, 4×4×4 k-mesh, light settings) to 29 s (20 atoms, 32 k-points, spin-polarised, light settings) on 4 vCPUs (AMD EPYC), summing to 2.6 min.", "r²SCAN+U single point (20 atoms, 108 k-points, spin-polarised): 20 s on 16 vCPUs (AMD EPYC).", "r²SCAN+U search for the lowest filling of the orbitals, 2 runs (16 k-points, spin-polarised, light settings): 8 s (20 atoms) and 46 s (10 atoms) on 4 vCPUs (AMD EPYC).", "r²SCAN+U relaxation (10 atoms, 4×4×4 k-mesh, spin-polarised, 5 steps): 36 s on 4 vCPUs (AMD EPYC).", "r²SCAN+U single point with band energies, 2 runs (20 atoms, 108 k-points, spin-polarised): 29 s (bands at 28 k-points) and 32 s (bands at 40 k-points) on 16 vCPUs (AMD EPYC).", "r²SCAN+U single point with band energies (20 atoms, 25 k-points, bands at 10 k-points, spin-polarised): 49 s on 4 vCPUs (AMD EPYC).", "r²SCAN+U+SOC single point with band energies, 2 runs (20 atoms, 25 k-points): 1.7 min (bands at 10 k-points) and 14 min (with a search for the band edges over many further k-points) on 16 vCPUs (AMD EPYC).", "Together these used 5.0 vCPU-hours."]}}